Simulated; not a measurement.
{"material": "amorphous SiO₂/largely crystalline HfO₂ with an oxide layer of 75% Nb and 25% Y", "family": "dipole layers between amorphous silica and largely crystalline hafnia", "design": {"dopant": "Y", "codopant": "Nb", "share": 75}, "added_cations_1e14_per_cm2": {"Nb": 5.44, "Y": 1.81}, "method": "Learned potentials made this structure. NEP89 quenched the two films, and PET-MAD relaxed them, and then, with every mass set to 25 u, melted the middle of the stack at 5000 K, held it at 3200 K for 4.5 ps, cooled it to 1400 K in 9 ps and then to 100 K, and relaxed it. r²SCAN at 500 eV (PAW, Γ point, dipole correction) then relaxed it for up to 12 steps, towards 0.12 eV/Å. Atoms tagged 0 stayed where the potentials put them, and those tagged 2 moved as one body. The undoped stacks' and crystalline oxides' values were calculated beforehand in the DFT code, with the same PAW files. A threshold shift is the vacuum step of a blank, which is the same stack with a layer of HfO₂, less this stack's.", "check_against_measurements": "This method missed its check: for six elements, differences between mean shifts were 0.32 V off, where 0.25 was allowed and predicting no change gives 0.44. That supports a large change's direction, and not its size. The other quantities are unchecked. No measured shift was compared for Nb. Measured with Y alone, in other stacks: −0.14 V for 0.1 nm of its oxide, and −0.22 V for 0.7 nm (Zheng et al., IEEE Transactions on Electron Devices, 2022).", "limits": "There is no silicon channel, gate metal or fixed charge, and the layer was put at the interface by hand. The potentials have no explicit long-range electrostatics. PET-MAD's energies favour large dipoles more than r²SCAN's do, so it probably exaggerates differences between layers. The slab's free faces can set its gap. The melt's height is fixed by an assumed volume for each oxide, which the added thickness mostly repeats.", "note": "This is one small glass. Its step scatters from glass to glass by 0.6 to 1.2 V, depending on the layer, so only the mean of many is a prediction. A state's shares are as the DFT code divides it among the atoms, and another division would give other shares.", "zero_of_the_shifts": "The blank only adds HfO₂ to HfO₂, which should shift nothing, yet its vacuum step lies 0.26 ± 0.05 V from that of the stack with no layer, for an unknown cause. So the zero of these shifts is unsure by about that much, and those from the blank were mostly more negative than the measured ones. This layer's mean shift is negative from the blank and positive from the stack with no layer, so the calculation doesn't show which way it moves a threshold.", "threshold_shift_of_all_cells_V": {"mean": -0.268, "standard_error": 0.062, "cells": 126, "mean_from_the_stack_with_no_layer": 0.007}, "r2SCAN": {"vacuum_step_hafnia_less_silica_eV": -1.786, "slab_gap_eV": 3.659, "highest_filled_state_shares": {"Si": 0.0, "O": 0.95, "Hf": 0.05, "Nb": 0.0, "Y": 0.0}, "lowest_empty_state_shares": {"Si": 0.0, "O": 0.32, "Hf": 0.04, "Nb": 0.63, "Y": 0.0}, "threshold_shift_V": 0.007, "largest_force_left_eV_per_angstrom": 0.253, "dopants": {"Nb": {"effective_coordination_number": 4.46, "oxygen_bond_angstrom": 1.904, "share_of_its_oxygens_on_Si": 0.19, "share_of_its_oxygens_on_Hf": 0.62}, "Y": {"effective_coordination_number": 5.04, "oxygen_bond_angstrom": 2.247, "share_of_its_oxygens_on_Si": 0.09, "share_of_its_oxygens_on_Hf": 0.55}}, "Si_O_Si_bridges": 45, "oxygens_on_one_Si": 6, "O_O_bonds": 0}, "structure_from_the_learned_potentials": {"cell_angstrom": [10.5, 10.5, 30.0], "elements": "Si O O Si O O O O O O O O O O Si O O O O Si O Si O Si O O O Si O O Si O Si Si O O O O O Si O O Si Si Si Si Si O O O O O O Si Si O O O Si Si Si Si O O O O O O Si Si O O O O O Hf O O Hf Hf O O O Hf Hf O Hf O Hf O O Hf O O O O O O O O O O Hf Hf O Hf O Hf Hf Hf O O Hf O O O O O O O O Hf O O O O O O Hf O O Hf O Hf Hf O Hf O Hf Hf Hf O O O Nb Nb O O O Y Nb O O O O O O O Nb O O O O O Nb Y O O Nb O", "tags": "01100000110010110111111101010010011001101110101111100110110000110000011012222112121222122211122222122121112111112111221112112121122211112221212211111111111111111111111111", "positions_angstrom": [[5.218, 5.362, 8.2], [0.989, 6.54, 12.488], [7.723, 6.208, 9.869], [4.324, 3.213, 6.311], [1.137, 1.319, 6.127], [6.629, 0.207, 6.329], [0.399, 10.289, 8.281], [4.559, 6.758, 7.641], [1.108, 3.607, 10.543], [2.88, 2.437, 12.178], [2.836, 3.386, 5.669], [2.194, 7.564, 6.857], [0.788, 8.155, 10.216], [7.838, 1.337, 8.447], [0.996, 2.523, 9.302], [10.182, 5.774, 10.23], [4.456, 1.588, 6.44], [9.044, 9.39, 9.937], [6.135, 6.761, 11.898], [9.241, 1.454, 12.335], [5.334, 5.314, 9.805], [4.4, 9.845, 9.664], [3.904, 0.529, 10.658], [6.672, 3.054, 12.786], [0.028, 6.51, 5.709], [8.028, 2.181, 13.12], [10.154, 7.907, 7.862], [0.109, 7.002, 11.196], [5.563, 3.87, 5.435], [4.366, 4.037, 7.734], [1.397, 2.37, 11.592], [4.326, 9.26, 6.488], [7.028, 4.199, 6.137], [8.95, 5.304, 9.28], [9.304, 7.704, 11.857], [3.38, 8.829, 8.853], [7.637, 2.713, 6.345], [5.162, 8.802, 10.623], [5.541, 2.114, 12.077], [1.472, 2.885, 6.406], [10.178, 7.944, 14.42], [7.207, 9.212, 12.025], [5.832, 8.345, 12.033], [0.607, 7.782, 6.539], [1.018, 7.2, 13.998], [0.201, 0.11, 6.66], [8.734, 9.176, 11.544], [0.254, 7.92, 17.254], [0.2, 2.14, 12.671], [4.603, 9.165, 16.097], [5.023, 8.574, 13.393], [1.792, 2.91, 7.997], [9.182, 0.542, 6.348], [6.548, 5.615, 10.856], [8.675, 2.311, 9.369], [9.522, 5.233, 7.758], [6.908, 4.32, 11.787], [1.31, 1.276, 10.338], [10.381, 8.952, 9.094], [7.81, 1.194, 6.845], [5.103, 0.162, 6.881], [3.623, 8.076, 7.428], [10.072, 2.378, 8.601], [8.256, 3.846, 9.52], [5.194, 0.178, 8.489], [0.514, 9.245, 5.824], [6.644, 5.122, 7.432], [0.252, 3.848, 5.932], [9.777, 5.136, 6.171], [4.108, 1.375, 12.025], [1.35, 6.158, 15.256], [8.309, 4.967, 5.449], [5.351, 7.534, 18.595], [5.42, 8.526, 22.74], [5.422, 5.807, 22.556], [1.924, 7.062, 24.138], [1.923, 5.808, 22.556], [0.464, 2.374, 16.92], [8.786, 6.14, 20.533], [5.418, 1.806, 24.129], [5.123, 10.23, 18.667], [3.669, 0.513, 24.494], [3.787, 9.881, 20.859], [7.17, 9.644, 23.026], [0.171, 4.399, 23.043], [1.918, 3.281, 22.747], [3.696, 8.67, 19.232], [7.167, 2.953, 24.563], [8.917, 1.806, 24.132], [8.92, 3.284, 22.751], [0.07, 1.91, 20.179], [3.822, 3.481, 19.252], [8.929, 3.043, 18.268], [7.169, 8.208, 24.56], [1.914, 0.558, 22.543], [8.924, 5.812, 22.562], [8.917, 0.559, 22.543], [1.922, 8.528, 22.74], [6.803, 4.129, 17.023], [0.168, 2.953, 24.565], [5.419, 0.555, 22.542], [7.233, 4.633, 20.941], [3.67, 4.396, 23.036], [1.936, 0.948, 20.398], [8.174, 5.464, 18.741], [5.657, 7.496, 16.627], [3.672, 8.21, 24.558], [5.572, 6.308, 20.478], [7.056, 3.574, 19.127], [0.394, 3.497, 18.815], [7.143, 10.032, 20.91], [3.423, 4.655, 20.906], [5.421, 7.06, 24.139], [5.117, 5.902, 15.554], [7.789, 6.744, 16.265], [0.212, 4.689, 20.65], [7.167, 0.512, 24.499], [3.674, 5.765, 24.511], [5.461, 2.281, 18.925], [7.412, 1.958, 20.358], [3.764, 7.228, 20.674], [3.671, 9.644, 23.022], [7.252, 7.302, 20.684], [9.256, 10.0, 18.685], [7.171, 5.765, 24.516], [2.027, 10.044, 18.921], [8.921, 8.531, 22.748], [0.226, 9.962, 20.919], [8.877, 0.573, 20.397], [5.421, 3.28, 22.744], [0.178, 5.766, 24.519], [1.917, 1.806, 24.13], [5.39, 4.846, 19.169], [5.531, 0.818, 20.437], [0.336, 8.864, 19.152], [4.839, 1.37, 16.042], [0.172, 9.646, 23.024], [0.166, 0.511, 24.499], [8.923, 7.063, 24.144], [1.912, 6.039, 20.467], [7.17, 4.398, 23.041], [2.038, 5.002, 18.644], [3.668, 2.954, 24.56], [0.175, 8.209, 24.558], [4.955, 4.053, 15.607], [3.536, 9.5, 14.482], [3.727, 1.926, 20.701], [9.444, 0.507, 15.468], [3.451, 3.513, 14.755], [9.15, 8.86, 15.973], [1.582, 6.469, 17.125], [2.135, 2.362, 18.797], [1.973, 7.518, 19.041], [8.819, 1.67, 10.806], [3.924, 0.417, 13.298], [8.926, 3.669, 15.506], [3.938, 3.615, 17.208], [3.254, 7.134, 16.952], [5.913, 0.26, 16.985], [6.207, 3.545, 14.245], [6.971, 9.188, 16.444], [9.414, 10.35, 12.463], [2.377, 0.054, 15.457], [7.44, 1.3, 17.119], [9.168, 2.04, 16.4], [2.589, 2.065, 16.202], [10.361, 5.128, 17.413], [10.418, 7.285, 20.355], [8.454, 5.092, 16.829], [2.314, 8.205, 13.942]]}, "structure_after_r2SCAN": {"cell_angstrom": [10.5, 10.5, 30.0], "elements": "Si O O Si O O O O O O O O O O Si O O O O Si O Si O Si O O O Si O O Si O Si Si O O O O O Si O O Si Si Si Si Si O O O O O O Si Si O O O Si Si Si Si O O O O O O Si Si O O O O O Hf O O Hf Hf O O O Hf Hf O Hf O Hf O O Hf O O O O O O O O O O Hf Hf O Hf O Hf Hf Hf O O Hf O O O O O O O O Hf O O O O O O Hf O O Hf O Hf Hf O Hf O Hf Hf Hf O O O Nb Nb O O O Y Nb O O O O O O O Nb O O O O O Nb Y O O Nb O", "tags": "01100000110010110111111101010010011001101110101111100110110000110000011012222112121222122211122222122121112111112111221112112121122211112221212211111111111111111111111111", "positions_angstrom": [[5.218, 5.362, 8.2], [1.102, 6.66, 12.347], [7.726, 6.254, 9.834], [4.324, 3.213, 6.311], [1.137, 1.319, 6.127], [6.629, 0.207, 6.329], [0.399, 10.289, 8.281], [4.559, 6.758, 7.641], [1.199, 3.614, 10.554], [2.892, 2.354, 12.253], [2.836, 3.386, 5.669], [2.194, 7.564, 6.857], [0.801, 8.174, 10.185], [7.838, 1.337, 8.447], [1.005, 2.543, 9.307], [10.183, 5.746, 10.207], [4.456, 1.588, 6.44], [9.031, 9.382, 9.911], [6.089, 6.818, 11.879], [9.293, 1.432, 12.285], [5.34, 5.332, 9.806], [4.368, 9.874, 9.679], [3.864, 0.674, 10.523], [6.758, 3.086, 12.648], [0.028, 6.51, 5.709], [8.06, 2.167, 13.027], [10.154, 7.907, 7.862], [0.114, 7.006, 11.12], [5.563, 3.87, 5.435], [4.366, 4.037, 7.734], [1.436, 2.356, 11.586], [4.326, 9.26, 6.488], [7.028, 4.199, 6.137], [8.932, 5.307, 9.262], [9.288, 7.667, 11.789], [3.38, 8.829, 8.853], [7.637, 2.713, 6.345], [4.977, 8.936, 10.868], [5.584, 2.251, 11.883], [1.472, 2.885, 6.406], [10.356, 8.299, 14.137], [7.208, 9.225, 11.994], [5.826, 8.39, 12.164], [0.607, 7.782, 6.539], [1.148, 7.458, 13.767], [0.201, 0.11, 6.66], [8.731, 9.155, 11.51], [0.562, 8.291, 16.861], [0.228, 2.135, 12.645], [4.539, 9.516, 16.188], [5.288, 8.547, 13.711], [1.792, 2.91, 7.997], [9.182, 0.542, 6.348], [6.554, 5.688, 10.837], [8.678, 2.328, 9.346], [9.522, 5.233, 7.758], [7.003, 4.42, 11.762], [1.296, 1.28, 10.33], [10.381, 8.952, 9.094], [7.81, 1.194, 6.845], [5.103, 0.162, 6.881], [3.623, 8.076, 7.428], [10.079, 2.439, 8.599], [8.225, 3.855, 9.505], [5.194, 0.178, 8.489], [0.514, 9.245, 5.824], [6.644, 5.122, 7.432], [0.252, 3.848, 5.932], [9.777, 5.136, 6.171], [4.191, 1.435, 11.903], [1.402, 6.378, 14.96], [8.309, 4.967, 5.449], [5.657, 7.876, 18.053], [5.817, 8.993, 22.328], [5.818, 6.274, 22.144], [2.32, 7.528, 23.725], [2.319, 6.275, 22.144], [0.753, 2.765, 16.587], [9.194, 6.592, 20.12], [5.815, 2.273, 23.717], [5.63, 10.626, 18.356], [4.065, 0.98, 24.082], [4.143, 10.341, 20.435], [7.566, 10.111, 22.614], [0.567, 4.866, 22.631], [2.314, 3.748, 22.335], [4.134, 9.14, 18.748], [7.563, 3.42, 24.151], [9.314, 2.273, 23.72], [9.316, 3.751, 22.338], [0.444, 2.317, 19.844], [4.182, 3.901, 18.916], [9.258, 3.352, 17.925], [7.566, 8.675, 24.148], [2.31, 1.024, 22.13], [9.32, 6.279, 22.15], [9.313, 1.026, 22.131], [2.318, 8.995, 22.327], [7.175, 4.557, 16.681], [0.564, 3.42, 24.153], [5.815, 1.022, 22.13], [7.635, 5.104, 20.544], [4.066, 4.863, 22.624], [2.341, 1.352, 20.003], [8.579, 5.851, 18.36], [5.819, 7.859, 16.016], [4.068, 8.676, 24.146], [5.959, 6.766, 20.025], [7.431, 3.999, 18.769], [0.718, 3.885, 18.491], [7.55, 10.467, 20.513], [3.813, 5.132, 20.518], [5.817, 7.527, 23.726], [5.609, 6.163, 15.016], [8.079, 7.184, 15.902], [0.585, 5.121, 20.292], [7.563, 0.978, 24.086], [4.07, 6.231, 24.099], [5.83, 2.718, 18.577], [7.803, 2.385, 19.993], [4.155, 7.706, 20.226], [4.067, 10.111, 22.61], [7.653, 7.754, 20.193], [9.654, 10.409, 18.238], [7.568, 6.232, 24.104], [2.43, 10.49, 18.475], [9.318, 8.998, 22.336], [0.622, 10.36, 20.487], [9.274, 0.989, 19.978], [5.817, 3.747, 22.332], [0.575, 6.232, 24.107], [2.313, 2.273, 23.718], [5.755, 5.253, 18.799], [5.939, 1.269, 20.062], [0.768, 9.292, 18.682], [4.943, 1.615, 15.705], [0.568, 10.113, 22.612], [0.562, 0.978, 24.087], [9.32, 7.53, 23.732], [2.322, 6.524, 20.045], [7.566, 4.865, 22.629], [2.383, 5.393, 18.299], [4.064, 3.421, 24.148], [0.571, 8.676, 24.146], [5.159, 4.41, 15.265], [3.596, 9.744, 14.444], [4.097, 2.376, 20.341], [9.723, 0.905, 15.14], [3.606, 3.955, 14.452], [9.37, 9.257, 15.674], [1.862, 6.757, 16.769], [2.482, 2.776, 18.438], [2.438, 7.943, 18.488], [8.875, 1.662, 10.759], [4.278, 0.363, 13.101], [9.26, 4.088, 15.14], [4.262, 3.949, 16.878], [3.553, 7.165, 16.285], [6.176, 0.633, 16.587], [6.351, 3.491, 14.142], [7.072, 9.605, 15.829], [9.43, 10.329, 12.417], [2.412, 0.428, 15.135], [7.675, 1.702, 16.672], [9.453, 2.451, 16.046], [2.814, 2.459, 15.904], [10.694, 5.476, 17.108], [10.887, 7.692, 19.892], [8.761, 5.53, 16.432], [2.451, 8.466, 13.732]]}, "run_times": ["melt and quench of 2 cells with the learned potential PET-MAD, 64 runs (170 atoms): 3,307 to 7,091 s each on 4 vCPUs (AMD EPYC, Intel Xeon).", "r²SCAN relaxation, 127 runs (170 atoms): 112 to 1,051 s each on 16 vCPUs (AMD EPYC, Intel Xeon).", "HSE06 single point, 4 runs (170 atoms): 429 to 949 s each on 16 vCPUs (AMD EPYC, Intel Xeon)."]}